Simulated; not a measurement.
{"formula": "Pt2NiGe", "space_group": "Fmmm", "property": "plasma frequency and Fermi velocity", "method": {"name": "r²SCAN", "program": "The DFT code and BoltzTraP2 26.3.1", "known_error": "In our tests on 28 metals, its plasma frequencies missed the measured ones by 13% in the median and were mostly too high, most of all in the magnets Fe and FeSn, at 1.7 and 2.6 times the measured."}, "notes": ["BoltzTraP2 interpolated the bands from 2197 irreducible k-points. The sums over the Fermi surface are at 300 K, without spin–orbit coupling. The plasma frequency is Drude's, unscreened. All electrons are taken to have one mean free path λ, which isn't calculated. Correlations that make electrons heavier are left out."], "values": {"plasma_frequency_eV": 1.7, "rms_fermi_velocity_1e5_m_per_s": 2.6, "resistivity_times_mean_free_path_1e-16_ohm_m2": 48.1, "lowest_plasma_frequency_eV": 1.58, "highest_plasma_frequency_eV": 1.79, "resistivity_times_mean_free_path_along_best_axis_1e-16_ohm_m2": 43.4, "resistivity_times_mean_free_path_along_worst_axis_1e-16_ohm_m2": 53.6}, "structure": {"cell": {"a": 7.365, "b": 7.681, "c": 7.848}, "sites": [["Pt", "8f", 0.25, 0.25, 0.25], ["Pt", "8g", 0.1965, 0, 0], ["Ni", "8h", 0, 0.3024, 0], ["Ge", "8i", 0, 0, 0.2661]], "relaxed_in": "r²SCAN", "starting_structure": "a calculated one from the Materials Project"}, "ground_state": {"method": "r²SCAN", "program": "dft", "energy_above_hull_meV_per_atom": 16, "magnetic_order": "none"}, "notes_on_the_results": {"notes": ["The plasma frequency is 1.79 eV along b, 1.71 along c and 1.58 along a, with a root mean square of 1.70.", "The resistivity times λ is 43.4 × 10⁻¹⁶ Ω m² along b, 48.5 along c and 53.6 along a, with a harmonic mean of 48.1."]}, "run_times": {"this_property": ["r²SCAN single point with band energies (8 atoms, 432 k-points, bands at 125 k-points): 23 s on 4 vCPUs (AMD EPYC).", "r²SCAN single point with band energies, 7 runs (8 atoms, 432 k-points): from 10 s (bands at 320 k-points) to 49 s (bands at 1,098 k-points) on 16 vCPUs (AMD EPYC), summing to 2.7 min.", "BoltzTraP2, band interpolation and Boltzmann transport, 4 runs (8 atoms): from 3 s (4 bands, 125 irreducible k-points) to 27 s (5 bands, 2,197 irreducible k-points) on 4 vCPUs (AMD EPYC), summing to 39 s.", "Together these used 47 vCPU-minutes."]}}